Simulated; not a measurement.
{"formula": "Bi2NiO6", "space_group": "P4_2/mnm", "property": "electronic permittivity and Born charges", "method": {"name": "HSE06 perturbation theory, with the ions held, on the structure from r²SCAN+U (U = 2.4 eV on Ni), in its magnetic order and averaged over that order's domains", "program": "dft", "known_error": "In our tests of HSE06 on 15 magnetic insulators, beside four in which it gave no value or didn't finish, the electronic permittivity was typically 6% from the measured one, and no crystal's mean error was much over 10%, except in two compounds of Eu, whose values were 20 and 51% too high."}, "notes": ["The structure's stability wasn't tested in HSE06.", "The remaining notes are on the crystal's structure and ground state.", "The ground state's band edges weren't searched for again with spin–orbit coupling, so its gap with that may be too wide. The ground state's two gaps alone don't show whether spin–orbit coupling has inverted the bands.", "In our tests on oxides of divalent Mn or Ni, the gap in r²SCAN with a U was mostly too narrow, by up to 1.8 eV.", "r²SCAN+U can choose the wrong magnetic order, or give one to a crystal that really has none."], "caution": "Some of these results are doubtful; see the notes after them.", "values": {"electronic_permittivity": null, "refractive_index": null, "principal_refractive_indices": null, "birefringence": null, "reflectance_below_the_gap": null, "electronic_polarisability_Å3_per_formula_unit": null, "electronic_permittivity_tensor": null, "born_charges_e": null}, "structure": {"cell": {"a": 4.83, "c": 9.727}, "sites": [["Bi", "4e", 0, 0, 0.3329], ["Ni", "2a", 0, 0, 0], ["O", "4f", 0.3012, 0.3012, 0], ["O", "8j", 0.309, 0.309, 0.3366]], "relaxed_in": "r²SCAN+U (U = 2.4 eV on Ni)", "starting_structure": "a calculated one from the Materials Project"}, "ground_state": {"method": "r²SCAN+U", "program": "dft", "energy_above_hull_meV_per_atom": 13, "magnetic_order": "antiferromagnetic"}, "notes_on_the_results": {"notes": ["The numbers that follow are only as calculated, and are too unsure to count as results. The response to a field didn't converge with the k-points of our usual mesh, and a run on a finer one gave no result.", "Electronic permittivity ε∞, with the ions held: 5.89 in the plane of a and b and 6.32 along c, with a mean of 6.03. Well below the gap and above the vibrations, the mean gives a refractive index of 2.456, and the birefringence is 0.089, with the higher index for a field along c.", "Born charges in e, as means over directions: Bi +5.28 (principal values +4.28, +5.55 and +6.01), Ni +2.03 (principal values +1.52, +2.11 and +2.47), O1 −1.97 (principal values −2.63, −2.02 and −1.26), O2 −2.16 (principal values −3.32, −1.92 and −1.25).", "Where the gap without exact exchange is narrow or closed, as it is here, HSE06's electronic permittivity can be far off.", "Spin–orbit coupling may invert the bands, and these values, which leave it out, could then be far off."]}, "run_times": {"this_property": ["HSE06 single point (36 atoms, 24 k-points, spin-polarised): 15 min on 16 vCPUs (Intel Xeon).", "HSE06 DFPT permittivity and Born charges with their ground state (36 atoms, 24 k-points, spin-polarised): 1.7 h on 32 vCPUs (AMD EPYC).", "PBEsol+U single point, 2 runs (36 atoms, 24 k-points, spin-polarised): 25 to 28 s each on 4 vCPUs (AMD EPYC).", "PBEsol+U single point, 2 runs (36 atoms, spin-polarised): 34 s (90 k-points) and 67 s (192 k-points) on 16 vCPUs (AMD EPYC).", "PBEsol+U search for the lowest filling of the orbitals (36 atoms, 12 k-points, spin-polarised, light settings): 27 s on 4 vCPUs (AMD EPYC).", "PBEsol+U single point with band energies, 3 runs (36 atoms, 192 k-points, spin-polarised): from 66 s (bands at 8 k-points) to 3.5 min (bands at 121 k-points) on 16 vCPUs (AMD EPYC), summing to 5.7 min.", "HSE06 DFPT permittivity and Born charges with their ground state, unfinished (36 atoms, 72 k-points, spin-polarised): 12 h on 32 vCPUs (AMD EPYC).", "Together these used 446 vCPU-hours."]}}